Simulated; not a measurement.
{"formula": "LaAg", "space_group": "Pm-3m", "property": "surface energy and work function", "of": {"face": "(1 1 1)", "terminations": ["La, with Ag at 1.10 Å beneath it as cut", "Ag, with La at 1.10 Å beneath it as cut"]}, "method": {"name": "r²SCAN on a slab", "program": "dft", "known_error": "In our r²SCAN tests, work functions were 0.2 eV too low on average and up to 0.7 (37 faces of 16 crystals), and five elements' mean surface energies within 21% of measurement; compounds' are untested."}, "notes": ["The surface stress is rough: in our test on one face of a metal, it went from 0.8 to 1.9 N/m with the mesh and the thickness.", "The cut breaks 23.8 La–Ag (3.31 Å) and 11.9 La–La (3.82 Å) bonds per nm², for the two new faces together.", "The slab's two sides differ, so its energy and stress are their means, and any pair of numbers is in the order of the terminations.", "The slab is bare and stoichiometric. A learned potential (PET-OMat) chose its cut and starting positions, from which r²SCAN relaxed it, with its middle held. A reconstruction may have been missed, and no other thickness was tried.", "The remaining notes are on the crystal's structure and ground state.", "A real form can lie above another if it is made at high pressure or temperature. DFT can also misrank two forms, as r²SCAN puts rutile above anatase, and hcp Co above bcc."], "caution": "The crystal's structure or ground state is in some doubt; see the notes after the results.", "values": {"mean_surface_energy_J_per_m2": 0.93, "work_function_eV": [2.39, 3.16], "mean_tensile_surface_stress_averaged_over_directions_N_per_m": 0.9, "outer_atoms_move_out_from_slab_middle_A": [{"La": -0.17}, {"Ag": -0.46}]}, "structure": {"cell": {"a": 3.816}, "sites": [["La", "1a", 0, 0, 0], ["Ag", "1b", 0.5, 0.5, 0.5]], "relaxed_in": "r²SCAN", "starting_structure": "a calculated one from the Materials Project", "slab": {"atoms": 14, "thickness_A": 15.4, "surface_cell": {"a": 5.4, "b": 5.4, "gamma": 60.0}}}, "ground_state": {"method": "r²SCAN", "program": "dft", "energy_above_hull_meV_per_atom": 8, "magnetic_order": "none"}, "notes_on_the_results": {"notes": ["Another cut of this face gives 0.92 J/m².", "The remaining notes are on the crystal's structure and ground state.", "The crystal lies 8 meV per atom above another structure of this formula, one built by analogy with a form of LaAu, in space group Pnma."]}, "run_times": {"this_property": ["The learned potential PET-OMat, first guess at the structure, which DFT may not use (2 atoms): 9 s on 4 vCPUs (AMD EPYC).", "The learned potential PET-OMat, screening and relaxations of candidate slabs, 3 runs (at most 112 atoms): from 15 s (1 face) to 85 s (8 faces) on 16 vCPUs, summing to 2.0 min.", "r²SCAN relaxation in a fixed cell, 4 runs (cell with vacuum): from 11 s (12 atoms, 70 k-points, 3 steps) to 51 s (16 atoms, 50 k-points, 4 steps) on 16 vCPUs (AMD EPYC), summing to 2.2 min.", "r²SCAN relaxation in a fixed cell (8 atoms, 100 k-points, cell with vacuum, 4 steps): 29 s on 4 vCPUs (AMD EPYC).", "r²SCAN single point, 7 runs: from 6 s (2 atoms, 3,825 k-points) to 74 s (4 atoms, 1,980 k-points) on 4 vCPUs, summing to 3.5 min.", "r²SCAN single point, 3 runs (cell with vacuum): from 27 s (14 atoms, 121 k-points) to 73 s (28 atoms, 66 k-points) on 16 vCPUs (AMD EPYC), summing to 2.3 min.", "Together these used 2.0 vCPU-hours.", "These runs were for 5 cuts of its faces together."]}}